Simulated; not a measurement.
{"formula": "SmBi3S6", "space_group": "P2_1/m", "property": "relaxed structure and formation energy", "method": {"name": "r²SCAN+rVV10", "program": "Our DFT code, and our DFT code for spin–orbit coupling", "known_error": "On compounds with a large volume per atom in our tests, it missed measured formation enthalpies by 0.06 eV per atom and volumes by 1.7% on average. Its competing phases and elements may have used any of our builds. Put on one zero, their energies agreed within 0.13 meV per atom in nine of ten, but about one magnetic run in fifty ended in another state."}, "notes": ["A learned potential took the relaxation's first steps, and DFT finished it. No distortion of lower symmetry was looked for, except any that an order of spins or orbitals brings, so the crystal may be unstable against one.", "The values with spin–orbit coupling rest on a further run, with no atom moved. All the others leave it out. In our tests on four compounds of Pb, formation energies lay 0.12 eV per atom below measured enthalpies on average without the coupling, and 0.03 below with it.", "The hull is built from a list of measured and predicted phases of these elements, in the same method. Most of those were relaxed by a learned potential and then loosely by DFT, which in a few left the potential's cell as it was.", "A label such as Bi1 counts that element's sites, in the structure's order.", "Our list of phases has no other structure of this formula, so none was compared.", "Sm is calculated as trivalent, with its 4f electrons held in the core, so their moment and levels are left out. Its PAW file is pslibrary's, regenerated with an added f projector that was set by agreement with VASP.", "Without spin–orbit coupling, the gap in r²SCAN+rVV10 of a compound of Pb, Bi or Po can be far wider than the real one, as it is in PbTe and Bi₂Te₃.", "With spin–orbit coupling a gap in r²SCAN+rVV10 is usually too narrow, so it needn't be nearer the real one than the gap without."], "structure": {"cell": {"a": 11.587, "b": 3.968, "c": 11.449, "beta": 105.51}, "sites": [["Sm", "2e", 0.1872, 0.25, 0.0389], ["Bi", "2e", 0.3339, 0.25, 0.4281], ["Bi", "2e", 0.5905, 0.25, 0.1548], ["Bi", "2e", 0.985, 0.25, 0.6922], ["S", "2e", 0.1172, 0.25, 0.4688], ["S", "2e", 0.2533, 0.25, 0.806], ["S", "2e", 0.5908, 0.25, 0.4131], ["S", "2e", 0.6162, 0.25, 0.9311], ["S", "2e", 0.7865, 0.25, 0.7648], ["S", "2e", 0.9612, 0.25, 0.1078]], "relaxed_in": "r²SCAN+rVV10", "before_relaxation": {"source": "a calculated one from the Open Quantum Materials Database", "space_group": "P2_1/m", "cell": {"a": 11.659, "b": 4.008, "c": 11.667, "beta": 106.25}, "sites": [["Sm", "2e", 0.1878, 0.25, 0.0391], ["Bi", "2e", 0.3344, 0.25, 0.4301], ["Bi", "2e", 0.5929, 0.25, 0.1537], ["Bi", "2e", 0.9809, 0.25, 0.6978], ["S", "2e", 0.1149, 0.25, 0.4632], ["S", "2e", 0.2502, 0.25, 0.8093], ["S", "2e", 0.5893, 0.25, 0.4123], ["S", "2e", 0.6145, 0.25, 0.9322], ["S", "2e", 0.7811, 0.25, 0.7663], ["S", "2e", 0.9624, 0.25, 0.1044]]}}, "values": {"formation_energy_eV_per_atom": -0.94, "energy_above_hull_meV_per_atom": 7, "band_gap_eV": 1.49, "gap_is_direct": false, "least_direct_gap_eV": 1.61, "density_g_per_cm3": 6.35, "volume_Å3_per_atom": 25.36, "magnetic_order_without_4f_moments": "none", "formation_energy_with_spin_orbit_eV_per_atom": -0.845, "band_gap_with_spin_orbit_eV": 0.92, "least_direct_gap_with_spin_orbit_eV": 1.08, "dimensions_of_bonding": 3, "is_polar": false, "nearest_neighbours_Å": {"Bi–S": 2.64, "Sm–S": 2.86}, "neighbours": {"Sm": "8 S at 2.86 to 2.97 Å", "Bi1": "6 S (3 at 2.67, 2 at 3.02 and 1 at 3.03 Å)", "Bi2": "6 S at 2.64 to 3.06 Å", "Bi3": "7 S at 2.65 to 3.31 Å", "S1": "4 Bi (1 at 2.67, 2 at 2.75 and 1 at 3.31 Å)", "S2": "3 Bi (2 at 2.64 and 1 at 3.03 Å, the nearest two 97° apart) and 1 Sm at 2.96 Å", "S3": "4 Bi (2 at 2.67, 1 at 2.96 and 1 at 3.03 Å)", "S4": "3 Bi (1 at 2.66 and 2 at 3.06 Å) and 2 Sm at 2.97 Å", "S5": "3 Bi (1 at 2.65 and 2 at 3.02 Å) and 2 Sm at 2.95 Å", "S6": "3 Sm (2 at 2.86 and 1 at 2.93 Å) and 2 Bi at 2.97 Å"}, "shortest_distances_of_other_pairs_Å": {"Sm–Sm": 3.97, "Bi–Bi": 3.97}, "lowest_mixture_of_other_formulas": [{"formula": "Bi2S3", "space_group": "Pnma", "share_of_atoms": 0.75, "formation_energy_eV_per_atom": -0.454, "structure_is_from": "the Materials Project"}, {"formula": "Sm2S3", "space_group": "Pnma", "share_of_atoms": 0.25, "formation_energy_eV_per_atom": -2.43, "structure_is_from": "the Materials Project"}], "energy_above_that_mixture_meV_per_atom": 7}, "notes_on_the_results": {"notes": ["Through its 8 S, Sm shares faces with 2 Sm and 1 Bi, edges with 2 Sm and 6 Bi, and corners with 6 Bi. Through its 6 S, Bi1 shares edges with 1 Sm and 6 Bi, and corners with 2 Sm and 4 Bi (Bi–S–Bi 109 to 142°). Through its 6 S, Bi2 shares edges with 3 Sm and 4 Bi, and corners with 2 Sm and 5 Bi (Bi–S–Bi 109 to 131°). Through its 7 S, Bi3 shares a face with 1 Sm, edges with 2 Sm and 6 Bi, and corners with 2 Sm and 3 Bi.", "The formation energy is relative to rhombohedral Sm (with weak antiferromagnetic 5d moments in r²SCAN+rVV10; another order or stacking of that metal may lie slightly lower), rhombohedral Bi and orthorhombic S₈.", "The relaxed crystal is itself among the listed phases, one from OQMD.", "Formation energies here have false steps from one lanthanide to the next. The energy above the hull mostly cancels these steps. These calculations overstate the lanthanides' contraction. In our r²SCAN tests against measured cells, insulators' volumes were typically 2% too large with Pr or Nd and 1 to 2% too small with Dy to Tm, against 0.5% too large with Y, La or Lu. Sm's empty 4f level may really lie below the conduction band, and narrow the gap.", "No moments survive from a start with parallel spins.", "The band gap is indirect, from the zone-boundary point k = (0, 0, 0.5) to the zone-boundary point k = (0.5, 0, 0). The least direct gap lies at the zone-boundary point k = (0, 0, 0.5). Here k is in the reciprocal axes of the conventional cell.", "The earlier builds can't add it with PAW files that hold 4f electrons in the core. The two runs' gaps are 0.92 eV with the coupling and 1.50 eV without it, and the gap that is given adds that change to the ground state's own."]}, "run_times": {"relaxation_and_ground_state": ["The learned potential PET-OMat, first guess at the structure, which DFT may not use (20 atoms): 9 s on 4 vCPUs (Intel Xeon).", "Our DFT code, r²SCAN+rVV10 single point (20 atoms, 18 k-points, spin-polarised): 5 s on 16 vCPUs (AMD EPYC).", "Our DFT code, r²SCAN+rVV10 relaxation (20 atoms, 18 k-points, 8 steps): 42 s on 4 vCPUs (Intel Xeon).", "Our DFT code, r²SCAN+rVV10 relaxation (20 atoms, 80 k-points, 2 steps): 26 s on 16 vCPUs (Intel Xeon).", "Our DFT code, r²SCAN+rVV10 single point with band energies, 2 runs (20 atoms, 20 k-points): 23 s (bands at 41 k-points) and 30 s (bands at 73 k-points) on 4 vCPUs (AMD EPYC 9R45).", "Our DFT code, r²SCAN+rVV10 single point with band energies (20 atoms, 16 k-points, bands at 13 k-points): 25 s on 4 vCPUs (Intel Xeon).", "Our DFT code, r²SCAN+rVV10+SOC single point with band energies (20 atoms, 16 k-points, bands at 13 k-points, with a search for the band edges over many further k-points): 2.7 min on 4 vCPUs (Intel Xeon).", "Together these used 28 vCPU-minutes."]}}